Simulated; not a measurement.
{"formula": "TiW", "space_group": "Fd-3m", "property": "surface energy and work function", "of": {"face": "(1 1 0)", "termination": "TiW, with TiW at 2.25 Å beneath it as cut"}, "method": {"name": "r²SCAN on a slab", "program": "dft", "known_error": "In our r²SCAN tests on four faces of Fe and Ni, work functions were 0.25 to 1.0 eV too low, and Fe's mean surface energy matched measurement; other magnets' are untested."}, "notes": ["The slab was started in the crystal's magnetic order, and no other was tried at the face.", "The surface stress is rough: in our test on one face of a metal, it went from 0.8 to 1.9 N/m with the mesh and the thickness.", "The moments are sizes, for each element's outermost atoms, however deep those lie. Each is within a sphere whose radius is about 0.4 of its atom's shortest bond, so a change in that bond at the face changes the value by that alone.", "The cut breaks 41.9 Ti–W (2.76 to 3.18 Å), 7.0 Ti–Ti (2.76 Å) and 7.0 W–W (2.76 Å) bonds per nm², for the two new faces together.", "The slab is bare and stoichiometric. A learned potential (PET-OMat) chose its cut and starting positions, from which r²SCAN relaxed it. A reconstruction may have been missed, and no other thickness was tried.", "The values leave out spin–orbit coupling.", "The remaining notes are on the crystal's structure and ground state.", "r²SCAN can give a metal moments that are too large, or that the real one lacks, and can choose the wrong order."], "structure": {"origin_choice": 2, "cell": {"a": 6.366}, "sites": [["Ti", "8a", 0.125, 0.125, 0.125], ["W", "8b", 0.375, 0.375, 0.375]], "relaxed_in": "r²SCAN", "starting_structure": "an ordered model of a disordered alloy, made by putting other elements into a structure from the Materials Project or the Crystallography Open Database and relaxing it with the learned potential PET-OMat", "slab": {"atoms": 20, "thickness_A": 11.3, "surface_cell": {"a": 4.5, "b": 6.37, "gamma": 90.0}}}, "values": {"surface_energy_J_per_m2": 2.46, "work_function_eV": 4.55, "tensile_surface_stress_averaged_over_directions_N_per_m": 2.5, "outer_atoms_move_out_from_slab_middle_A": {"Ti": 0.06, "W": -0.2}, "moment_within_spheres_of_topmost_atoms_μB": {"Ti": 0.97}, "their_moment_within_spheres_in_the_crystal_μB": {"Ti": 0.66}}, "ground_state": {"method": "r²SCAN", "program": "dft", "energy_above_hull_meV_per_atom": 36, "magnetic_order": "ferromagnetic"}, "run_times": {"this_property": ["The learned potential PET-OMat, first guess at the structure, which DFT may not use (4 atoms): 7 s on 4 vCPUs (AMD EPYC).", "The learned potential PET-OMat, screening and relaxations of candidate slabs, 3 runs (at most 96 atoms): from 20 s (1 face) to 31 s (8 faces) on 16 vCPUs (Intel Xeon), summing to 77 s.", "r²SCAN relaxation in a fixed cell, 4 runs (spin-polarised, cell with vacuum, 5 steps): from 14 s (12 atoms, 64 k-points) to 43 s (20 atoms, 48 k-points) on 16 vCPUs (AMD EPYC), summing to 2.0 min.", "r²SCAN single point, 3 runs (spin-polarised, cell with vacuum): from 9 s (12 atoms, 144 k-points) to 65 s (16 atoms, 144 k-points) on 16 vCPUs (AMD EPYC), summing to 2.0 min.", "r²SCAN single point, 3 runs (4 atoms, spin-polarised): from 50 s (3,024 k-points) to 92 s (3,132 k-points) on 4 vCPUs (AMD EPYC), summing to 3.2 min.", "Together these used 98 vCPU-minutes.", "These runs were for 3 cuts of its faces together."]}}